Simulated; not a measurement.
{"formula": "KNaReCl6", "space_group": "P-31c", "property": "magnetic ground state among collinear orders", "method": {"name": "r²SCAN+rVV10", "program": "dft", "known_error": "On insulators without a U in our tests, it told rightly whether a magnet has a net moment or is an antiferromagnet in 124 of 135, missed measured ordered moments by 0.4 μB on average, and gave an order to 9 of 22 that really have none. Its competing phases and elements may have used any of our builds. Put on one zero, their energies agreed within 0.13 meV per atom in nine of ten, but about one magnetic run in fifty ended in another state."}, "notes": ["The moments are spins alone, and a site's is that within a sphere whose radius is about 0.4 of its atom's shortest bond. That holds only a third to three quarters of a 4d or 5d ion's spin.", "The values with spin–orbit coupling rest on a further run, with no atom moved and the spins started along c. All the others leave it out.", "Without a U, the gap in r²SCAN+rVV10 of a compound with moments on an open d shell can be several times too narrow.", "With spin–orbit coupling a gap in r²SCAN+rVV10 is usually too narrow, so it needn't be nearer the real one than the gap without.", "The magnetic orders were compared without spin–orbit coupling, which is strong on Re, and can change which is lowest."], "caution": "Some of these results are doubtful; see the notes after them.", "structure": {"cell": {"a": 6.79, "c": 12.566}, "sites": [["K", "2b", 0, 0, 0], ["Na", "2c", "1/3", "2/3", 0.25], ["Re", "2d", "2/3", "1/3", 0.25], ["Cl", "12i", 0.0438, 0.3897, 0.6405]], "relaxed_in": "r²SCAN+rVV10", "starting_structure": "a calculated one from the Alexandria database"}, "values": {"magnetic_order": "antiferromagnetic", "kind_of_order_is_decided_in_this_method": true, "net_moment_μB_per_formula_unit": 0.0, "site_moments_μB": {"Re": [1.83, -1.83], "Cl": [0.05, -0.05]}, "with_spin_orbit": {"sizes_of_spin_moments_μB": {"Re": 1.79}}, "without_it_on_the_same_k_points": {"sizes_of_spin_moments_μB": {"Re": 1.83}}, "list_of_orders": [{"order": "the ground state's order (spins opposed in 2/3 of the Re–Re pairs at 6.79 Å and 2/3 at 7.41 Å)", "energy_meV_per_magnetic_atom": -3.6}, {"order": "spins opposed in 2/3 of the Re–Re pairs at 6.79 Å and half at 7.41 Å", "energy_meV_per_magnetic_atom": -3.4}, {"order": "spins opposed in 2/3 of the Re–Re pairs at 6.79 Å and 1/3 at 7.41 Å", "energy_meV_per_magnetic_atom": -3.1}, {"order": "spins opposed in none of the Re–Re pairs at 6.79 Å and all at 7.41 Å", "energy_meV_per_magnetic_atom": -1.7}, {"order": "parallel spins", "energy_meV_per_magnetic_atom": 0}]}, "ground_state": {"method": "r²SCAN+rVV10", "program": "dft", "energy_above_hull_meV_per_atom": 45}, "notes_on_the_results": {"notes": ["By their coarse meshes of k-points, the list's energies can be several meV off.", "Spins are opposed in 2/3 of the Re–Re pairs at 6.79 Å and in 2/3 at 7.41 Å. The spins form alternating (110) layers, 3.4 Å apart. With its spins parallel, the net moment is 3.00 μB per formula unit, which counts the spin outside the spheres too.", "This is the lowest state found from seven collinear starts. The list's distances and energies, per Re, are from rougher runs with fewer k-points, on the structure relaxed from parallel spins. With the full k-points, and relaxed only where that promised a gain, this state lies 3.6 meV per Re below parallel spins. Relaxing this order promised next to no gain, so its structure is the one to which the parallel start relaxed. The list leaves out further states, from −0.8 up.", "The ground state's band edges weren't searched for again with spin–orbit coupling, so its gap with that may be too wide."]}}